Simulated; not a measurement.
{"formula": "Pt4GaGe", "space_group": "P4/mmm", "property": "electric field gradients and quadrupole couplings", "method": {"name": "r²SCAN", "program": "dft", "known_error": "These runs use's own PAW data, which differ from the ground state's."}, "notes": ["The gradients are for atoms at rest. Vzz is the tensor's principal value of largest size. A coupling is the size of eQVzz/h, for the isotope's tabulated quadrupole moment Q (Stone, IAEA, INDC(NDS)-0833, 2021).", "Spin–orbit coupling is left out, which can move the gradients at and beside Pt. In our tests it moved some heavy elements' by next to nothing, and Bi's in Bi₂Se₃ by over half.", "We haven't compared a gradient at Pt with measurement, so the known error doesn't cover it."], "caution": "Some of these results are doubtful; see the notes after them.", "values": {"sites": {"Pt": {"Vzz_1e21_V_per_m2": 2.1, "asymmetry": 0.81, "Vzz_axis": "at right angles to c"}, "Ga": {"Vzz_1e21_V_per_m2": 0.04}, "Ge": {"Vzz_1e21_V_per_m2": 0.13, "asymmetry": 0.0, "isotope": "73Ge", "quadrupole_coupling_size_MHz": 0.602, "highest_NQR_line_MHz": 0.1}}}, "structure": {"cell": {"a": 4.112, "c": 5.812}, "sites": [["Pt", "4i", 0, 0.5, 0.2512], ["Ga", "1a", 0, 0, 0], ["Ge", "1d", 0.5, 0.5, 0.5]], "relaxed_in": "r²SCAN", "starting_structure": "a guess, made by putting other elements into another crystal's structure, and relaxing or resizing it with learned potentials"}, "ground_state": {"method": "r²SCAN", "program": "dft", "energy_above_hull_meV_per_atom": 0, "magnetic_order": "none"}, "notes_on_the_results": {"notes": ["By Löwdin's projections in the DFT code, Pt's d orbitals hold 9.02 electrons, and dxy + dx²−y² − (dxz + dyz)/2 − dz² is +0.03, with z along the axis of Vzz. These counts move charge from anions to cations, so they compare only between sites with like neighbours, and to about 0.03 electron. A positive imbalance makes Vzz more positive, but uneven p orbitals, which aren't counted, often outweigh it.", "The gradient at Pt is what is left of large parts that cancel.", "At Ga and Ge, a coarser mesh of k-points may change the gradient by up to a quarter, or by 0.04 × 10²¹ V/m² where it is small.", "At Ga the asymmetry comes out as 0.00, and 69Ga's coupling and highest NQR line as 0.158 and 0.079 MHz. Only Vzz is given as a value, and it shows only that the gradient is near zero, since in a metal so small a one may be mostly the k-mesh's noise.", "Where the asymmetry is near 1, Vzz's sign and axis say little."]}, "run_times": {"this_property": ["r²SCAN single point with electric field gradients (6 atoms, 3,920 k-points): 52 s on 4 vCPUs (Intel Xeon).", "r²SCAN single point with electric field gradients on a coarser k-mesh as a check (6 atoms, 1,936 k-points): 40 s on 4 vCPUs (Intel Xeon).", "r²SCAN single point (6 atoms, 864 k-points): 13 s on 4 vCPUs (AMD EPYC).", "Together these used 7.0 vCPU-minutes."]}}